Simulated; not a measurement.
{"film": "amorphous WO₃", "guest": "Al", "charge": "+3", "method": "Plane-wave PAW DFT in our DFT code, at Γ, in fixed periodic cells with one added atom of the guest. Many starts were proposed by a learned potential, and r²SCAN found every structure here, with a cutoff of 330 eV, coarse grids and a held total spin. Energies are single points at those structures, with a free spin and the program's search for lower electronic states, in r²SCAN, r²SCAN+rVV10 and PBEsol at 570 eV, and in HSE06 and DD-PBE0 at 510 eV. (The cutoffs are smooth, and the program's warnings quote their upper ends, 10% higher.) Another method may prefer another site, spin or path than r²SCAN's. DD-PBE0 is PBE0 with 1/ε∞ of exact exchange, here 0.29. A full shell with a wide gap was tested for a magnetic state only in r²SCAN. There is no spin–orbit coupling, and no thermal or zero-point term. A cell's highest filled and lowest empty Kohn–Sham levels are given where they lie at the guest, shifted for its images, which can put them outside the gap.", "cells": "The film is modelled by 6 periodic cells, with no surface, which were chosen from 7 for a low energy and a wide gap. First the learned potential PET-MAD-S 1.6 quenched them from the melt at a median rate of about 70 K/ps, with springs to keep hot anions from pairing. r²SCAN, in an earlier build of our DFT code, then aged each by keeping whichever of over 100 local disturbances lowered it, and r²SCAN+rVV10 relaxed it to zero stress. The cells that are wide enough to use are open ones, with large voids and many terminal O. This record uses 2 of them.", "check_against_measurements": "This film and charge haven't been checked. In the method's main check, which it missed, singly charged ions' barriers in SiO₂ and As₂Se₃ were about a quarter too low. Six looser comparisons were from 56% too low to 31% too high, and four disputed or doubtful measurements were missed by factors of 2 to 9.", "known_errors": "Cells' barriers scatter by a median 21% of their mean. A missed chain leaves a barrier too high, and a missed site too low. Searched twice as hard from another seed, 11 barriers under 2.8 eV moved by a mean of 7% (37% at worst). Higher ones are usually too high: 11 moved by a mean of 12% (39% at worst), mostly downwards. The RPA, at r²SCAN's structures, differed from 113 full shells' barriers by a mean of 4%, and VASP's r²SCAN from 14 barriers by 1%. In cells four times as large, 9 barriers at charge +1 moved by a mean of 1.4%, and 3 other saddles weren't found again. Real films have rarer and deeper traps, and other defects, than a few small cells do.", "film_alone": {"atoms_in_a_cell": {"O": 81, "W": 27}, "density_g_per_cm3": 5.0, "gap_at_Γ_eV": {"r²SCAN": 2.71, "r²SCAN+rVV10": 2.71, "PBEsol": 2.35, "HSE06": 3.7, "DD-PBE0": 4.81}}, "definitions": "A cell's barrier is the highest top on the lowest chain of hops found that takes the guest from its lowest site to a site at least 10 Å away, and counts from the lowest site. The search, in r²SCAN, pulled the guest from the low sites in many directions, ran elastic bands between some of them, converged the saddles that mattered, and relaxed to both sides of each. The other methods were run only at the first site and r²SCAN's one or two highest tops, so they can miss their own highest. It's that atom's own barrier, with no field and no other defect. The charge is the whole cell's, and the barrier has no correction for its images. The film's strain energy is that of its atoms as they stand, with the guest taken away, over the untouched film. Its lasting change compares the last site with the first, each emptied and relaxed. Two of the film's atoms count as bonded up to 0.33 Å over their covalent radii's sum, unless both are Si, Ge, B or P and they share two or more N, O or C neighbours. A bond is listed as broken or made only if their distance also changes by over 0.5 Å, and a metal's contacts with metals, Si or Ge aren't listed.", "this_charge's_mean_energy_over_the_stablest_at_mid-gap_eV": {"r²SCAN": 0.0, "HSE06": 0.0}, "mean_barrier_eV": {"r²SCAN": 3.61, "r²SCAN+rVV10": 3.68, "PBEsol": 3.47, "HSE06": 3.54, "DD-PBE0": 3.6}, "methods_spread_percent_of_r²SCAN's": 6, "methods_agree_on_the_cells'_order": true, "rates": {"about": "log₁₀ of the rate a second of such a move, from each method's mean barrier, with an assumed prefactor of 10¹³ a second, no field, and the film and the charge unchanged. An error of 0.2 eV is 1.5 powers of ten at 400 °C.", "100 °C": {"r²SCAN": -35.8, "r²SCAN+rVV10": -36.7, "PBEsol": -33.9, "HSE06": -34.8, "DD-PBE0": -35.6, "r²SCAN's_slowest_and_fastest_cells": [-41.0, -30.4]}, "400 °C": {"r²SCAN": -14.0, "r²SCAN+rVV10": -14.6, "PBEsol": -13.0, "HSE06": -13.5, "DD-PBE0": -14.0, "r²SCAN's_slowest_and_fastest_cells": [-17.0, -11.1]}}, "by_cell": {"cell 1": {"search": "16 paths that a learned potential proposed, 694 pulls and 17 bands met 469 sites and 94 converged saddles, in 45,995 force calls, of which the last 9,956 gained little or nothing. It had gone on from a lower site that was found after it first ended.", "barrier_eV": {"r²SCAN": 4.0, "r²SCAN+rVV10": 4.13, "PBEsol": 3.95, "HSE06": 3.8, "DD-PBE0": 3.88, "RPA on r²SCAN's orbitals, at Γ only, with a screening cutoff of 400 eV": 3.69}, "r²SCAN": {"lowest_site": {"film's_bonds_changed": {"broken": {"W–O": 20}, "made": {"W–O": 18}}, "neighbours_Å": "O 1.78, O 1.79, O 1.79, O 1.88, O 1.99", "guest's_Bader_charge_e": 2.62, "cell's_moment_μB": 0, "film's_strain_energy_eV": 3.87, "atoms_within_3.6_Å_of_the_guest_xyz": "O -1.21 -1.22 -0.47; O 1.65 -0.33 -0.61; O -0.76 1.44 0.75; O 0.37 -0.70 1.71; O -0.32 0.79 -1.79; O 0.68 -3.23 -0.95; W -1.76 -2.57 -1.51; W -1.77 2.27 1.98; W -0.67 0.24 -3.42; O -0.96 -1.49 -3.07; W 3.06 -1.04 -1.47"}, "highest_top": {"distance_from_the_lowest_site_Å": 5.1, "film's_bonds_changed_since_then": {"broken": {"W–O": 1}}, "neighbours_Å": "O 1.72, O 1.72, O 1.78, O 2.45", "guest's_Bader_charge_e": 2.59, "cell's_moment_μB": 0, "film's_strain_energy_eV": 5.67, "atoms_within_3.6_Å_of_the_guest_xyz": "O 1.44 -0.88 -0.33; O -1.12 -0.73 1.09; O -0.77 1.34 -0.89; O 0.89 2.06 0.99; W -0.07 2.86 -0.20; O -2.49 -0.92 -1.72; W -2.78 -1.09 1.76; W 3.21 -1.37 0.01"}, "hops": [{"top_eV": 2.63, "neighbours_at_the_top_Å": "O 1.73, O 1.75, O 1.79, O 2.05, O 2.15", "next_site_eV": 1.8, "neighbours_there_Å": "O 1.73, O 1.75, O 1.75, O 1.77", "guest_moves_Å": 2.6, "film's_largest_move_Å": 1.9, "lesser_sites_passed": 1}, {"top_eV": 2.98, "neighbours_at_the_top_Å": "O 1.82, O 1.83, O 1.92, O 2.04, O 2.05, O 2.11", "next_site_eV": 2.38, "neighbours_there_Å": "O 1.77, O 1.78, O 1.78, O 1.78", "guest_moves_Å": 2.0, "film's_largest_move_Å": 1.0, "lesser_sites_passed": 2}, {"top_eV": 4.0, "neighbours_at_the_top_Å": "O 1.72, O 1.72, O 1.78, O 2.45", "next_site_eV": 1.78, "neighbours_there_Å": "O 1.76, O 1.78, O 1.78, O 1.81", "guest_moves_Å": 2.4, "film's_largest_move_Å": 1.9, "lesser_sites_passed": 1}, {"top_eV": 3.77, "top_is": "a site with next to no barrier beside it", "neighbours_at_the_top_Å": "O 1.73, O 1.77, O 1.82, O 1.83", "next_site_eV": 2.73, "neighbours_there_Å": "O 1.73, O 1.75, O 1.77, O 1.83", "guest_moves_Å": 2.9, "film's_largest_move_Å": 1.5, "lesser_sites_passed": 3}, {"top_eV": 3.27, "neighbours_at_the_top_Å": "O 1.75, O 1.76, O 1.82, O 1.84", "next_site_eV": 2.73, "neighbours_there_Å": "O 1.74, O 1.75, O 1.79, O 1.80", "guest_moves_Å": 1.4, "film's_largest_move_Å": 2.1, "lesser_sites_passed": 2}, {"top_eV": 3.18, "neighbours_at_the_top_Å": "O 1.77, O 1.80, O 1.86, O 1.96, O 2.01", "next_site_eV": 2.9, "neighbours_there_Å": "O 1.74, O 1.77, O 1.78, O 1.78", "guest_moves_Å": 1.9, "film's_largest_move_Å": 1.8, "lesser_sites_passed": 2}], "film's_bonds_changed_at_the_end": {"broken": {"W–O": 4}, "made": {"W–O": 7}}, "lasting_change_in_the_film_eV": 1.83}}, "cell 2": {"search": "11 paths that a learned potential proposed, 486 pulls and 14 bands met 398 sites and 70 converged saddles, in 34,804 force calls, of which the last 5,043 gained little or nothing. It had gone on from a lower site that was found after it first ended.", "barrier_eV": {"r²SCAN": 3.22, "r²SCAN+rVV10": 3.23, "PBEsol": 2.99, "HSE06": 3.28, "DD-PBE0": 3.31}, "r²SCAN": {"lowest_site": {"film's_bonds_changed": {"broken": {"W–O": 19}, "made": {"W–O": 11}}, "neighbours_Å": "O 1.87, O 1.88, O 1.88, O 1.89, O 1.92, O 1.93", "guest's_Bader_charge_e": 2.63, "cell's_moment_μB": 0, "film's_strain_energy_eV": 3.79, "atoms_within_3.6_Å_of_the_guest_xyz": "O 1.10 -1.50 0.15; O -1.30 -0.64 1.18; O -0.88 -0.84 -1.43; O 1.31 0.74 -1.14; O -1.17 1.49 -0.32; O 0.73 0.88 1.56; W -2.46 0.51 1.82; W -0.33 -1.03 -3.10; O -1.58 2.01 2.22; O 3.38 0.35 0.57; W 3.06 1.03 -1.28; W 0.52 2.18 2.77"}, "highest_top": {"distance_from_the_lowest_site_Å": 4.5, "film's_bonds_changed_since_then": {"broken": {"W–O": 2}, "made": {"W–O": 7}}, "neighbours_Å": "O 1.70, O 1.71, O 1.76", "guest's_Bader_charge_e": 2.6, "cell's_moment_μB": 0, "film's_strain_energy_eV": 5.64, "atoms_within_3.6_Å_of_the_guest_xyz": "O -0.10 -1.69 0.10; O 0.49 0.70 -1.49; O 0.48 0.92 1.42; O -2.45 0.74 0.97; W 1.62 2.25 1.89; O 1.92 -1.90 -2.07; O 2.46 2.35 0.30; O -2.79 -1.30 -1.49; W -0.20 -3.52 0.32; W 1.30 1.54 -2.92"}, "hops": [{"top_eV": 2.76, "top_is": "the highest point of a pull or a band, as no saddle converged", "neighbours_at_the_top_Å": "O 1.75, O 1.81, O 1.90, O 1.90, O 1.95, O 2.36", "next_site_eV": 0.61, "neighbours_there_Å": "O 1.83, O 1.86, O 1.88, O 1.89, O 1.90, O 1.95", "guest_moves_Å": 0.9, "film's_largest_move_Å": 2.0}, {"top_eV": 1.66, "top_is": "the highest point of a pull or a band, as no saddle converged", "neighbours_at_the_top_Å": "O 1.73, O 1.75, O 1.77, O 1.79", "next_site_eV": 0.54, "neighbours_there_Å": "O 1.73, O 1.74, O 1.76, O 1.77", "guest_moves_Å": 1.6, "film's_largest_move_Å": 1.8}, {"top_eV": 3.22, "neighbours_at_the_top_Å": "O 1.70, O 1.71, O 1.76", "next_site_eV": 0.88, "neighbours_there_Å": "O 1.78, O 1.80, O 1.81, O 1.91, O 2.02", "guest_moves_Å": 4.0, "film's_largest_move_Å": 2.4, "lesser_sites_passed": 3}, {"top_eV": 2.16, "top_is": "the highest point of a pull or a band, as no saddle converged", "neighbours_at_the_top_Å": "O 1.73, O 1.75, O 1.75, O 1.97", "next_site_eV": 1.07, "neighbours_there_Å": "O 1.75, O 1.77, O 1.78, O 1.80", "guest_moves_Å": 0.2, "film's_largest_move_Å": 1.8}, {"top_eV": 2.42, "top_is": "the highest point of a pull or a band, as no saddle converged", "neighbours_at_the_top_Å": "O 1.76, O 1.80, O 1.82, O 1.88, O 2.17", "next_site_eV": -0.02, "neighbours_there_Å": "O 1.73, O 1.74, O 1.77, O 1.80", "guest_moves_Å": 3.2, "film's_largest_move_Å": 3.7, "lesser_sites_passed": 6}, {"top_eV": 2.37, "neighbours_at_the_top_Å": "O 1.74, O 1.76, O 1.77, O 1.89, O 2.37", "next_site_eV": 2.25, "neighbours_there_Å": "O 1.78, O 1.78, O 1.79, O 1.91, O 2.00", "guest_moves_Å": 2.3, "film's_largest_move_Å": 1.9, "lesser_sites_passed": 2}], "film's_bonds_changed_at_the_end": {"broken": {"W–O": 13}, "made": {"W–O": 15}}, "lasting_change_in_the_film_eV": 1.21}}}, "doubts": ["Some of these results are doubtful; see the notes after them."], "notes_on_the_results": {"doubts": ["In cell 1 the guest leaves the film damaged, so a lower way probably exists, which may be a collective one.", "In cell 2 the guest leaves the film damaged, so a lower way probably exists, which may be a collective one."]}, "run_times": ["further relaxations at one charge, in r²SCAN at the searches' cutoff, in our DFT code, 2 runs (109 atoms): 3,905 to 4,564 s each on 8 vCPUs (AMD EPYC, Intel Xeon).", "a stretch of the search for hops, in r²SCAN at the searches' cutoff, in our DFT code, 12 runs (109 atoms): 2,609 to 8,439 s each on 8 vCPUs (AMD EPYC, Intel Xeon).", "searches for saddles and their ends with a learned potential, and not DFT, 8 runs (109 atoms): 363 to 869 s each on one shared H100.", "saddles from proposed paths, in r²SCAN at the searches' cutoff, in our DFT code, 2 runs (109 atoms): 3,674 to 5,350 s each on 8 vCPUs (AMD EPYC).", "relaxations of the film with the guest taken out, in r²SCAN at the searches' cutoff, in our DFT code, 4 runs (108 atoms): 582 to 1,648 s each on 4 vCPUs (AMD EPYC, AMD EPYC 9755).", "single points in r²SCAN, with the search for lower states, in our DFT code, 10 runs (108 to 109 atoms): 296 to 1,577 s each on 8 vCPUs (AMD EPYC 9755).", "a stretch of the search for hops, in r²SCAN at the searches' cutoff, in our DFT code, 5 runs (109 atoms): 372 to 2,120 s each on one H100.", "saddles from proposed paths, in r²SCAN at the searches' cutoff, in our DFT code, 2 runs (109 atoms): 220 to 471 s each on one H100.", "single points in r²SCAN, then r²SCAN+rVV10, then PBEsol, with the search for lower states, in our DFT code, 4 runs (109 atoms): 193 to 275 s each on 8 vCPUs (AMD EPYC 9755).", "single points in HSE06, then DD-PBE0, with the search for lower states, in our DFT code, 4 runs (109 atoms): 21 to 27 s each on one H100.", "single point with r²SCAN, then the RPA, in our DFT code, 2 runs (109 atoms): 83 to 84 s each on one H100.", "a stretch of the search for hops, in r²SCAN at the searches' cutoff, in our DFT code, 2 runs (109 atoms): 4,119 to 7,467 s each on 16 vCPUs (AMD EPYC, Intel Xeon)."]}